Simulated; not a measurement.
{"fragment": "CH2CHCHC", "formula": "C4H4", "face": "RhAl(110)", "about": "Part of a network of reactions for the thermal atomic layer deposition of RhAl on itself. The slab was cut from the crystal at rev-vdW-DF2's lattice (a = 2.990 Å), and is 6.4 Å thick, with its lowest 50% of atoms held and Al and Rh outermost. In rev-vdW-DF2 it had the lowest surface energy of 8 endings of 5 low-index faces that aren't polar, each in its smallest cell, at chemical potentials midway between those of the film's equilibria with its two neighbouring solids. In rev-vdW-DF2's tests of this slab with Cl, CO and an adatom, a finer k-mesh than the energies' moved an energy of adsorption by up to 0.04 eV (2.3%), a wider cell (where the site was the same) by 0.009 eV (0.5%), and more held layers by 0.06 eV (3.7%), where the percentages are of those energies' mean size.", "method": "Plane-wave PAW DFT. rev-vdW-DF2 made the structures and vibrations, from starts that learned potentials proposed, and r²SCAN+rVV10, optB88-vdW and RPBE are single points on those structures. optB88-vdW is close kin to rev-vdW-DF2, so their agreement shows little, and RPBE has no dispersion, so it binds large fragments too weakly. A star marks what is adsorbed. Each fragment is alone in its cell on a clean face, where a film that grows is crowded and rough. Energies are electronic, with no zero-point energy unless they say so. The slab is Al32Rh32, with its lowest 32 atoms held, in a cell of 1.01 nm² by 25 Å, with a dipole correction. Its k-mesh is 2×2 shifted for structures and 3×3 for energies, which are extrapolated from a Gaussian smearing of 0.2 eV. Each energy had a search for lower electronic states. rev-vdW-DF2's also tested for a magnet, and the other methods have spin only where it found one. Free molecules and solids were relaxed in rev-vdW-DF2 too, in cells and meshes of their own, and each method has one cutoff for them and the slab. Atoms count as bonded within 1.22 times the sum of their covalent radii plus 0.1 Å, and hollows of different stacking aren't told apart. Wavenumbers are with the slab held still, so by the reduced mass the stretch of a bond to one of its atoms is too low, by up to about half where that atom is much the lighter.", "search": "The learned potential PET-MAD relaxed 112 starts, which were made by docking it at random sites. It then tried 64 changes to the lowest. Another learned potential relaxed 144 more starts. DFT relaxed 5 of the proposed structures.", "known_errors": ["Against 9 binding energies of H, O and small molecules on Ru, Rh and Ir, derived from measurements, the mean absolute error was 0.33 eV (29% of the mean size) in rev-vdW-DF2, 0.49 (43%) in r²SCAN+rVV10, 0.33 (29%) in optB88-vdW and 0.29 (25%) in RPBE. In rev-vdW-DF2, all of them were too strong. RPBE's error is mostly that of NH₃ and two alkanes, which it binds too weakly or not at all. In rev-vdW-DF2, 7 differences between them of over 0.2 eV (0.61 on average) were 25% off, and 100% had the right sign. So rev-vdW-DF2 missed our pass mark (0.2 eV and 25%, with differences under 50% off and 85% right in sign). Trends between faces are barely tested. No measured case had a halogen, a precursor or a large ligand, or was on Mo or a compound.", "A random 75 early fragments were searched again, about three times as hard and from another seed. In rev-vdW-DF2 that found a state over 0.1 eV lower (3% of a mean formation energy) in 6 of them, by at most 0.8 eV. The larger ones among them had had about 50 to 65 starts on PET-MAD, where later ones have 112."], "first_starts_that_became_something_else_on_PET-MAD": {"cyclo[CCH(CH2)CH]*": 2, "CH2CHCCH*": 1}, "formation_energy_eV": {"reaction": "4 CH4(g) → CH2CHCHC* + 6 H2(g)", "rev-vdW-DF2": 4.74, "r²SCAN+rVV10": 5.21, "optB88-vdW": 4.82, "RPBE": 6.13, "range": "1.39 eV, 27% of their mean size (0.47 eV without RPBE)", "signs": "agree"}, "in_rev-vdW-DF2": {"bonded": "C to 1 Al and 2 Rh; C to 1 Al; C to 1 Rh (×2)", "bonds_to_the_slab_Å": {"C1–Rh(s)": [2.04, 2.13], "C1–Al(s)": [2.08], "C2–Al(s)": [2.19], "C4–Rh(s)": [2.37], "C6–Rh(s)": [2.24]}, "own_bonds_Å": {"C1–C2": 1.39, "C2–H3": 1.1, "C2–C4": 1.49, "C4–H5": 1.1, "C4–C6": 1.41, "C6–H7": 1.09, "C6–H8": 1.09}, "bader_charge_e": -0.91, "bader_charges_e": {"C1": -0.59, "C2": -0.24, "H3": 0.06, "C4": -0.14, "H5": 0.02, "C6": -0.1, "H7": 0.04, "H8": 0.04}, "work_function_eV": {"clean": 5.05, "with_it": 4.6}, "d_band_centre_of_the_bonded_atoms_when_clean_eV": -1.61, "largest_move_of_a_slab_atom_Å": 0.28, "wavenumbers_cm-1": "120 168 233 272 370 406 433 524 570 707 771 883 899 913 1086 1168 1196 1303 1364 1444 2949 2964 3028 3119", "poses_and_their_eV_above_it_on_the_structures_mesh": [["C to 2 Al and 1 Rh; C to 1 Rh (×3)", 0.0], ["C to 1 Al and 2 Rh; C to 1 Al; C to 1 Rh (×2)", 0.0], ["C to 1 Al and 2 Rh", 0.13], ["C to 2 Al and 1 Rh; C to 1 Al; C to 1 Rh (×2)", 0.19]], "structure_Å": "C1 0.00 0.00 1.23; C2 0.93 -0.75 1.93; H3 1.75 -0.23 2.46; C4 1.00 -2.23 1.97; H5 0.05 -2.75 2.17; C6 2.20 -2.94 2.24; H7 2.13 -3.95 2.65; H8 3.09 -2.38 2.51; Al(s) 1.34 -0.66 -0.22; Rh(s) -1.42 -0.56 -0.12; Rh(s) 0.18 1.70 -0.04; Rh(s) 2.01 -3.09 0.01"}, "run_times": ["a search for a fragment's poses with the learned potential PET-MAD (72 atoms): 451 s on 16 vCPUs (AMD EPYC).", "relaxations with a learned potential, and not DFT (72 atoms): 11 s on one shared H100.", "rev-vdW-DF2 relaxation of a slab, 6 runs (64 to 72 atoms): 21 to 149 s each on 16 vCPUs (AMD EPYC).", "rev-vdW-DF2 single point on a slab, with a search for lower electronic states, 4 runs (64 to 72 atoms): 12 to 321 s each on 16 vCPUs (AMD EPYC, Intel Xeon).", "r²SCAN+rVV10 single point on a slab, with a search for lower electronic states, 2 runs (64 to 72 atoms): 72 to 125 s each on 16 vCPUs (AMD EPYC).", "optB88-vdW single point on a slab, with a search for lower electronic states, 2 runs (64 to 72 atoms): 21 to 53 s each on 16 vCPUs (AMD EPYC, Intel Xeon).", "RPBE single point on a slab, with a search for lower electronic states, 2 runs (64 to 72 atoms): 18 to 63 s each on 16 vCPUs (AMD EPYC, Intel Xeon).", "rev-vdW-DF2 force constants of an adsorbate by finite differences in the DFT code, 2 runs (72 atoms): 203 to 248 s each on 16 vCPUs (AMD EPYC)."]}